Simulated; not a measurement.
{"property": "core-level binding energies and their shifts (XPS)", "surface": "Si(110), with one H on each top Si atom", "species": "F2 (fluorine), after a reaction on the surface. It is split into 2 × F (bonded to the surface's Si). Within the adsorbate 1 F–F bond opened. Within the slab 1 Si–Si and 1 Si–H bonds opened and 1 Si–H bond formed.", "structure_from": "r²SCAN+rVV10 in our DFT code relaxed it, after a search with a learned potential. That search was for the whole adsorbate and met this product on the way, so other products may lie lower, and the barrier to it wasn't calculated. In that functional it lies at -7.67 eV from the clean slab and the free adsorbate.", "series": ["Core levels of the products of the adsorption of fluorinating gases on Si(110), with one H on each top Si atom, changing the gas", "Core levels of the products of the adsorption of F2 on H-ended Si, changing the face"], "slab": "The slab was cut from the bulk crystal, with 5 atomic layers and an H-capped back. The lowest layer and its H are held. Here its cell has 60 Si, 24 H and 2 F in all, on 1.25 nm², which makes 0.80 of the added species per nm².", "definition": "A binding energy is the energy that takes one electron out of that atom's core shell, with the other electrons relaxed and the nuclei held, as in the main line of an X-ray photoelectron spectrum (XPS). It counts from the clean face's vacuum level, with the substrate's own lines held where they are on the clean face, as spectra are aligned in practice. A measured spectrum counts from the sample's Fermi level, and so lies several eV lower, so it's the distances between the lines here, the substrate's included, that compare with one. A shift is this line less the other, so that a positive one is a higher binding energy. Its initial-state part is the change in the depth of the shell's Kohn–Sham level without a hole, and its final-state part is the rest, which is negative where the hole is better screened. Satellites, multiplets and vibrations are left out.", "method": "Plane-wave PAW DFT in VASP 6.6.1, in r²SCAN, HSE06 and PBEsol, all on that one structure, with a cutoff of 450 eV, real-space projectors, Gaussian smearing of 0.05 eV, a shifted 2×2 mesh, and the Coulomb kernel cut off across the vacuum. The PAW files are Si_GW, H and F. Each energy is the difference of two self-consistent total energies, with and without the hole (ΔSCF). The hole is spherical and has no spin, and the rest of the core is frozen. The runs have no spin. The electron leaves the slab. Our own classical correction turns the thin slab, with a hole in every cell, into a thick solid with one hole. It treats the hole as a charge in a layered dielectric (after Komsa and Pasquarello, Phys. Rev. Lett. 110, 095505, 2013), whose permittivity is the slab's own answer to a field in r²SCAN. With a hole the bands' fillings are held, with few or no empty bands, so VASP's warnings of too few bands and of their order are expected. The energy is minimised until a step gains under 3 meV, or for at most 16 steps (twice, if those still gain over 30), in PBEsol from the ground state's orbitals, and then in each other functional from the last one's. That aims at the state which grows out of the ground state, though where the hole pulls an empty level down, electrons can drift into it. HSE06 took one point of that mesh, plus r²SCAN's change from there to the whole mesh. Charges are Bader's, from critic2, and count the hole's own. They're only a rough guide to a shift, since a hole makes its atom's basin swell, and the border between two atoms of one element moves easily. So a species' gain of Bader electrons overstates what the hole draws from the slab, most of all where its atom is bonded to the surface. A bond here is a distance within about 0.4 Å of the sum of two covalent radii.", "scale": "The calculation gives only differences, so each functional is made to match one measured line of each element, which no shift depends on: F 1s at 694.31 eV in HF gas (as given by Beach, 1985); Si 2p3/2 at 107.1 eV in SiH4 gas (our estimate from the 107.3 eV that Ozaki et al., 2016 give for Si 2p, which we take for the doublet's centre).", "known_errors": "Our lab check was on bare and ended faces of Si, Ge, diamond and SiC, small organic molecules on Si and Ge, and bare III–V faces. r²SCAN missed 31 measured shifts between two lines of one element in one sample by 0.12 eV on average, or 25% of their mean size (HSE06 by 0.12 eV and PBEsol by 0.14 eV), and by 0.6 at most, and had the right sign in 24 of the 25 of 0.2 eV or more. It missed 6 distances between lines of unlike elements by 0.17 eV on average, or 0.06% (HSE06 by 0.16 eV and PBEsol by 0.24 eV), and by 0.3 at most. In a change of those from one species or surface to another it missed by 0.23 eV, or 25% of the changes' mean size. That met our own marks. On the molecules by which we chose the PAW files, r²SCAN's shifts differed on average from those of all-electron PySCF, whose whole core relaxes, by 0.03 eV for F (3%; 8 molecules; 0.01 eV in the final-state part alone) and 0.18 eV for Si (7%; 6 molecules; 0.11 eV in the final-state part alone). In tests on a few insulators and semiconductors, a line moved by 0.03 eV on average and 0.16 at most with the holes twice as far apart, at the same coverage (21 holes, in PBEsol); by 0.03 eV on average and 0.10 at most with a thicker slab (9 holes, in PBEsol); by 0.01 eV on average and 0.08 at most with a finer k-mesh (15 holes, in PBEsol); by 0.03 eV on average and 0.13 at most with a cutoff of 600 eV and exact projectors (9 holes, in r²SCAN). No shift of a surface species from a free molecule was checked against measurements, and such a one also has the error of the face's vacuum level. The lines are for this coverage, and include the field of the species in the other cells. In three PBEsol tests outside metals, a quarter of the coverage moved a line by 0.14 to 0.37 eV, or 14 to 27% of the species' change to the vacuum level. A line also depends on its structure: bonds 0.02 Å shorter moved one molecule's Hf 4f by 0.22 eV.", "substrate": {"about": "Its own lines are of a hole on one atom near the clean slab's middle, which is only 4 Å under its outermost atoms, moved by their initial-state shifts to the mean of that element's atoms there.", "binding_energy_eV": {"Si 2p3/2": {"r²SCAN": 103.88, "HSE06": 103.96, "PBEsol": 104.03}}, "electronic_permittivity_in_the_slab's_middle_in_r²SCAN": 10.6, "change_of_the_vacuum_level_from_the_clean_face's_in_r²SCAN_eV": 0.38}, "lines": [{"line": "F 1s", "atom": "F1", "which_is": "F, bonded to Si of the surface", "atoms_like_it_with_itself": 2, "bond_lengths_ang": {"surface Si": [1.6]}, "height_over_the_clean_face's_outermost_heavy_atom_ang": 2.6, "binding_energy_eV": {"r²SCAN": 690.59, "HSE06": 690.5, "PBEsol": 690.55}, "shifts": [{"from": "free F2's F bonded to F", "eV": {"r²SCAN": -6.16, "HSE06": -6.23, "PBEsol": -6.29}, "initial-state_part_in_r²SCAN_eV": -3.33, "final-state_part_in_r²SCAN_eV": -2.83}], "in_r²SCAN": {"bader_charge_without_and_with_the_hole_e": [-0.85, -0.04], "species'_gain_of_bader_electrons_with_the_hole": 0.17, "range_of_the_like_atoms'_initial-state_shifts_from_this_one_eV": [0.0, 0.15], "correction_for_the_hole's_images_already_included_eV": 2.62}}, {"line": "Si 2p3/2", "atom": "Si2", "which_is": "surface Si bonded to 2 Si, and to 2 F of the species", "atoms_like_it_with_itself": 1, "bond_lengths_ang": {"Si": [2.37, 2.37], "species F": [1.6, 1.6]}, "height_over_the_clean_face's_outermost_heavy_atom_ang": 1.1, "binding_energy_eV": {"r²SCAN": 106.34, "HSE06": 106.42, "PBEsol": 106.26}, "shifts": [{"from": "the substrate's own line", "eV": {"r²SCAN": 2.45, "HSE06": 2.46, "PBEsol": 2.23}, "initial-state_part_in_r²SCAN_eV": 1.38, "final-state_part_in_r²SCAN_eV": 1.07}], "in_r²SCAN": {"bader_charge_without_and_with_the_hole_e": [1.45, 0.94], "correction_for_the_hole's_images_already_included_eV": 2.35}}, {"line": "Si 2p3/2", "atom": "Si3", "which_is": "surface Si bonded to H and 3 Si", "atoms_like_it_with_itself": 1, "bond_lengths_ang": {"H": [1.49], "Si": [2.34, 2.35, 2.35]}, "height_over_the_clean_face's_outermost_heavy_atom_ang": -2.0, "binding_energy_eV": {"r²SCAN": 104.08, "HSE06": 104.14, "PBEsol": 104.16}, "shifts": [{"from": "the substrate's own line", "eV": {"r²SCAN": 0.19, "HSE06": 0.18, "PBEsol": 0.14}, "initial-state_part_in_r²SCAN_eV": 0.0, "final-state_part_in_r²SCAN_eV": 0.19}], "in_r²SCAN": {"bader_charge_without_and_with_the_hole_e": [0.54, -0.76], "correction_for_the_hole's_images_already_included_eV": 2.12}}], "agreement_of_the_functionals": {"shifts_whose_sign_they_agree_on": 3, "shifts_whose_sign_they_disagree_on": 0, "their_mean_span": "0.14 eV, or 5% of the shifts' mean size"}, "clean_face's_top_atoms'_binding_energies_in_r²SCAN_eV": ["Si bonded to H and 3 Si, 0.0 Å deep: 104.13", "Si bonded to 4 Si, 1.9 Å deep: 103.92"], "structure": {"about": "In Å, with z along the outward normal. The atoms with lines are numbered, and the rest of the species and the slab's nearest atoms follow.", "cell_ang": [[11.531, 0.0, 0.0], [0.0, 10.872, 0.0], [0.0, 0.0, 22.0]], "atoms": ["F1 0.00 0.00 0.00", "Si2 0.00 -0.75 -1.41", "Si3 0.00 -3.02 -4.56", "F 0.00 -2.30 -1.00", "H 0.00 -2.09 -3.39", "Si 0.00 -1.62 -6.42", "Si -1.93 -4.36 -4.46", "Si 1.93 -4.36 -4.46", "Si -2.04 -0.09 -2.41", "Si 2.04 -0.09 -2.41", "H -2.51 0.95 -1.44", "H 2.51 0.95 -1.44", "H -1.92 -4.82 -1.34", "H 1.92 -4.82 -1.34", "H 0.00 2.93 -1.34"]}, "run_times": ["the ground state of a slab in VASP, in PBEsol and then r²SCAN, with its answer to a field (86 atoms): 391 s on 16 vCPUs (AMD EPYC).", "the ground state of a slab in VASP, in PBEsol and then r²SCAN and then HSE06 (86 atoms): 537 s on 16 vCPUs (AMD EPYC).", "a core hole of a slab in VASP, in PBEsol and then r²SCAN, 3 runs (86 atoms): 165 to 316 s each on 16 vCPUs (AMD EPYC).", "a core hole of a slab in VASP, in PBEsol and then r²SCAN and then HSE06, 3 runs (86 atoms): 226 to 432 s each on 16 vCPUs (AMD EPYC)."]}